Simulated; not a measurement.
{"formula": "Mg2GaVO6", "space_group": "R3", "property": "lattice thermal conductivity", "of": {"temperature_K": 600}, "method": {"name": "the phonons' Boltzmann equation with three-phonon, four-phonon and isotope scattering, and wave-like tunnelling between branches, on forces from r²SCAN", "program": "The DFT code, phono3py 4.13 and FourPhonon 1.3, with our own scripts for the force constants", "known_error": "In our test of r²SCAN near 300 K on 7 crystals with such strongly damped phonons, it was typically a factor of 1.4 from the measured value, and mostly too low."}, "notes": ["The crystal is taken as perfectly ordered, and any mixing of its elements on one kind of site, as in a solid solution, would usually lower the conductivity, and greatly if their masses differ widely.", "The conductivity is a mean over directions, for the perfect lattice as it is at 0 K, whether or not that survives to this temperature.", "The force constants were fitted to the forces in 142 randomly displaced supercells, with Born charges found by perturbation theory with r²SCAN.", "The strongest bonds set the cubic forces' share, which says little of a loosely held atom.", "The carriers' medians are weighted by the heat that each mode carries, and that of the free path needn't be the product of the other two. These medians follow whichever modes still carry the heat, so more scattering can raise them.", "Branches are counted from the lowest at each wavevector.", "The phonons' mesh has 1,089 wavevectors, and a listed mode's share of the heat is that of all its equivalent wavevectors together. The modes nearest Γ also stand for the longer waves that the mesh misses, so their shares, and those of the lowest frequencies, depend on the mesh. The four-phonon rates are sampled at random, so the lifetime and share of a mode that is scattered mostly that way can be far off.", "Tunnelling between branches is in the conductivity, and is left out of the shares of the heat and of the medians.", "An element's sites are numbered in the order in which the structure lists them.", "Wavevectors q are in the reciprocal axes of the conventional cell.", "The remaining notes are on the crystal's structure and ground state.", "In our tests on thirteen oxides of pentavalent V, the gap in r²SCAN was from 13% narrower than the measured one to 30% wider, and more often wider."], "caution": "Some of these results are doubtful; see the notes after them.", "structure": {"cell": {"a": 5.047, "c": 13.56}, "sites": [["Mg", "3a", 0, 0, 0], ["Mg", "3a", 0, 0, 0.4943], ["Ga", "3a", 0, 0, 0.7234], ["V", "3a", 0, 0, 0.21], ["O", "9b", 0.0047, 0.3748, 0.9326], ["O", "9b", 0.0438, 0.682, 0.77]], "relaxed_in": "r²SCAN", "starting_structure": "a calculated one from the Alexandria database"}, "values": {"conductivity_W_per_m_K": 2.3, "conductivity_by_axis_W_per_m_K": {"a": 2.3, "b": 2.3, "c": 2.3}, "isotopically_pure_conductivity_W_per_m_K": 2.3, "conductivity_in_100_nm_grains_W_per_m_K": 2.1, "frequency_below_which_heat_is_carried_in_100_nm_grains_cm-1": {"50%": 84, "90%": 360}, "percent_of_heat_by_the_lowest_three_branches_in_100_nm_grains": 68, "lattice_thermal_diffusivity_mm2_per_s": 0.6, "isochoric_heat_capacity_MJ_per_m3_K": 3.8, "heat_carriers": {"median_free_path_nm": 6.3, "median_speed_km_per_s": 4.1, "median_lifetime_ps": 1.4, "percent_of_heat_capacity_that_carries_half_the_heat": 0.47}, "frequency_below_which_heat_is_carried_cm-1": {"50%": 76, "90%": 334}, "percent_of_heat_by_frequency_cm-1": {"0 to 50": 23, "50 to 100": 39, "100 to 150": 11, "150 to 200": 7, "200 to 250": 4, "250 to 300": 4, "300 to 350": 3, "350 to 400": 3, "400 to 450": 2, "over 450": 5}, "percent_of_heat_by_branch": {"1": 17, "2": 34, "3": 21, "4": 5, "5": 3, "6": 3, "7 to 30": 17}, "modes_that_carry_the_most_heat": [{"branch": 2, "at": "q = (1/11, 0, 0)", "equivalent_wavevectors": 6, "frequency_cm-1": 30, "speed_km_per_s": 4.9, "lifetime_ps": 14, "percent_of_heat": 8.9}, {"branch": 3, "at": "q = (1/11, 0, 0)", "equivalent_wavevectors": 6, "frequency_cm-1": 53, "speed_km_per_s": 7.1, "lifetime_ps": 4.0, "percent_of_heat": 5.3}, {"branch": 1, "at": "q = (0, 1/11, 1/3)", "equivalent_wavevectors": 6, "frequency_cm-1": 46, "speed_km_per_s": 6.0, "lifetime_ps": 3.7, "percent_of_heat": 3.6}, {"branch": 2, "at": "q = (0, 1/11, 1/3)", "equivalent_wavevectors": 6, "frequency_cm-1": 50, "speed_km_per_s": 5.0, "lifetime_ps": 5.2, "percent_of_heat": 3.5}, {"branch": 2, "at": "q = (1/11, 0, 1/3)", "equivalent_wavevectors": 6, "frequency_cm-1": 51, "speed_km_per_s": 4.7, "lifetime_ps": 5.7, "percent_of_heat": 3.4}, {"branch": 3, "at": "q = (0, 0, 1/3)", "equivalent_wavevectors": 2, "frequency_cm-1": 63, "speed_km_per_s": 7.4, "lifetime_ps": 4.7, "percent_of_heat": 3.2}, {"branch": 3, "at": "q = (1/11, 0, 1/3)", "equivalent_wavevectors": 6, "frequency_cm-1": 81, "speed_km_per_s": 7.1, "lifetime_ps": 2.2, "percent_of_heat": 2.9}, {"branch": 1, "at": "q = (1/11, 0, 0)", "equivalent_wavevectors": 6, "frequency_cm-1": 24, "speed_km_per_s": 3.6, "lifetime_ps": 6.8, "percent_of_heat": 2.4}], "heat_capacity_weighted_anharmonic_linewidth_percent_of_frequency": 6.5, "cubic_forces_at_classical_thermal_displacements_percent_of_harmonic": 22, "four_phonon_percent_of_heat_carrying_phonons_scattering": 31, "tunnelling_percent_of_conductivity": 39}, "ground_state": {"method": "r²SCAN", "program": "dft", "energy_above_hull_meV_per_atom": 101, "magnetic_order": "none"}, "notes_on_the_results": {"notes": ["The conductivity would be 37% higher without four-phonon scattering, and unchanged in the relaxation-time approximation.", "Our own correction for the longest sound waves, which phono3py's mesh samples poorly, gives 9% of the conductivity.", "The grains' walls are taken to scatter every phonon. The conductivity in grains includes 0.89 W/(m K) of tunnelling, which was calculated again with the walls' scattering added to the modes' widths.", "Tunnelling isn't calculated again for the mean values without four-phonon scattering and with one isotope of each element, but is held at 0.89 W/(m K).", "By the fitted force constants, the lowest optical mode at Γ is 119 cm⁻¹, moving the atoms mostly along c, with 62% of its kinetic energy on Ga and 31% on O (19% on O1 and 12% on O2); and the lowest mode of the waves that double the cell, at q = (0, 0, 3/2), is 84 cm⁻¹, moving the atoms mostly perpendicular to c, with 42% of its kinetic energy on Ga, 36% on O (18% on O2 and 18% on O1) and 12% on V. A mode can be low because its atoms are heavy, so these shares needn't show which atom is held most loosely.", "At 600 K its phonons are strongly damped. Heat then also shifts their frequencies, which is left out, and can change the value by a third or more.", "A separate calculation of its harmonic spectrum, by frozen waves, found no imaginary mode at its own wavevectors."]}, "run_times": {"this_property": ["Drawing of randomly displaced supercells: 2 s on 4 vCPUs (Intel Xeon).", "r²SCAN single point, 124 runs: from 9 s (30 atoms, 9 k-points) to 20 s (50 atoms, 9 k-points) on 4 vCPUs (AMD EPYC), summing to 31 min.", "r²SCAN single point, 22 runs (50 atoms, 12 k-points): 7 to 13 s each on 16 vCPUs, summing to 3.2 min.", "r²SCAN DFPT permittivity and Born charges with their ground state (10 atoms, 162 k-points, further k-points of its own for the field's response): 14 s on 16 vCPUs (Intel Xeon).", "phono3py and FourPhonon, phonon Boltzmann transport with three-phonon scattering and randomly sampled four-phonon processes, after a fit of force constants to given forces (10 atoms, 1,089 three-phonon q-points): 6.5 min on 16 vCPUs (AMD EPYC).", "Together these used 4.8 vCPU-hours."]}}